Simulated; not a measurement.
{"material": "A free film of wurtzite (P6₃mc) ZnO with (0001) faces, 2 layers of cations thick, in a 2×2 cell, at its crystal's own lattice, with 1 × (O²⁻ added on the polarisation's positive face and O²⁻ taken off on its negative one) in the cell", "series": ["A free film of wurtzite (P6₃mc) ZnO with (0001) faces, in a 2×2 cell, at its crystal's own lattice, with 1 × (O²⁻ added on the polarisation's positive face and O²⁻ taken off on its negative one) in the cell. What changes is the thickness.", "A free film of wurtzite (P6₃mc) ZnO with (0001) faces, 2 layers of cations thick, in a 2×2 cell, at its crystal's own lattice. What changes is what cancels the polarisation's bound charge."], "method": "Plane-wave PAW DFT in VASP 6.6.1, with static nuclei and a 600 eV cutoff, on a neutral periodic film of Zn8O8 with 14 Å of vacuum and a dipole correction. It was cut from the crystal's r²SCAN+rVV10 structure (indexed on a cell of 3.231, 3.231 and 5.200 Å at 90.0°, 90.0° and 120.0°), with a face of 6.461 × 6.461 Å at 60.0°. Energies are on a 3×3 k-mesh. Levels are on a 3×3 one with Γ, which can miss a band's edge, and so are HSE06's energies, as differences from r²SCAN+rVV10's. One-shot HSE06 is HSE06's energy and levels on r²SCAN+rVV10's orbitals, without self-consistency. There is no vibrational energy, substrate or electrode. The learned potential PET-MAD, with an electrostatic term of ours, relaxed 738 arrangements of a face on 1 cut of the crystal, with the inside held, and then 44 whole films. It also relaxed 1 start made from the forms that like films take at another thickness or strain, in a smaller cell or in a like compound. With steps from PET-MAD, r²SCAN+rVV10 relaxed 1 structure. No larger cell was searched, and no other phase unless this film or a like one fell into it. Its cations were cut only as they can be in the face's smallest cell. Every atom was free, with no symmetry. The other functionals' values are single points on that structure and on its crystal's. By our own marks, a film keeps its phase if at most a twentieth of its middle layers' bonds break, as few are new, and as vectors they lie within 0.28 Å of the crystal's on average. A bond that moves by over 1.2 Å counts as broken.", "known_errors": ["We have no measured energy for this sort of ending.", "The crystals' ionisation energies in HSE06, one-shot or self-consistent, against 9 from photoemission on oxides and GaN: 7% off on average (our mark is 10%), and 3 are too large in size; the changes between them are 71% off (mark 50%), and 24 of 27 go the right way. This missed our marks.", "A search with twice the effort, from another seed, found a lower form, by over 0.02 J/m², in 3 of 34 films with an ending or moved ions that keep their phase. The largest gain was 0.09 J/m², or 8% of their mean surface energy.", "The records give the forms so found, but a film with no such start may have missed as much.", "In PBEsol, Quantum ESPRESSO's energies for each area differ from VASP's by 1.1% on average, in 82 of our bare films.", "On average over the 27 of our bare ZnO films that had both, one-shot HSE06 differs from self-consistent HSE06 by 0.4% in the energy for each area, +0.32 eV (+5.0%) in the ionisation energy and +0.09 eV (+3.4%) in the gap."], "doubts": ["Some of these results are doubtful; see the notes after them."], "thickness_at_the_crystal's_density_nm": 0.52, "r²SCAN+rVV10_phase": "Of the 16 bonds that its middle has as cut, it has broken 1, and it has made 0 new. As vectors they lie 0.65 Å from the crystal's. The coordination there is 3.3. So it has left its phase, as it was cut.", "energies": {"about": "The film's energy over that of its crystal, for the area of its two faces, so it's their mean.", "excess_energy_J_per_m2": {"r²SCAN+rVV10": 0.949, "r²SCAN": 0.785, "PBEsol": 0.689, "LDA": 0.789, "one-shot HSE06": 0.651, "HSE06": 0.651, "spread_as_percent_of_the_main_value": 31}, "the_compound's_usual_phase": "wurtzite (P6₃mc)", "the_film's_energy_over_that_phase's_crystal_meV_per_cation": {"r²SCAN+rVV10": 535.1, "r²SCAN": 442.7, "PBEsol": 388.9, "LDA": 445.2, "one-shot HSE06": 367.2, "HSE06": 367.3}, "energy_of_the_change_from_the_bare_film_eV": {"for": "each pair of charges", "r²SCAN+rVV10": -0.018, "r²SCAN": -0.039, "PBEsol": -0.024, "LDA": 0.106, "one-shot HSE06": -0.057, "HSE06": -0.06, "methods_agree_on_the_sign": "no"}}, "r²SCAN+rVV10_stress": {"about": "The film's stress beyond its crystal's, as the mean of its two faces. It's positive where a face would shrink, and x is along the cell's first axis.", "excess_stress_N_per_m": {"xx": -1.86, "yy": -1.8, "xy": 0.0}}, "r²SCAN+rVV10_polarisation": {"the_crystal's_bound_charge_by_formal_charges": "1.92 e on each face of the cell (85 μC/cm²), positive on the top", "opposite_charge_of_the_moved_ions_e": 2}, "levels_eV": {"the_top's_vacuum_over_the_bottom's": {"r²SCAN+rVV10": 0.0, "r²SCAN": 0.0, "PBEsol": 0.0, "LDA": 0.0, "HSE06": -0.01}, "about_the_edges": "Against the vacuum beside each face. The film's own edges are its last filled and first empty levels, wherever in the film they lie.", "the_film's_own_edges": {"r²SCAN+rVV10": {"top": {"ionisation_energy": 5.46, "electron_affinity": 3.64}, "bottom": {"ionisation_energy": 5.46, "electron_affinity": 3.65}, "gap": 1.82}, "one-shot HSE06": {"top": {"ionisation_energy": 6.58, "electron_affinity": 3.33}, "bottom": {"ionisation_energy": 6.58, "electron_affinity": 3.34}, "gap": 3.25}, "HSE06": {"top": {"ionisation_energy": 6.25, "electron_affinity": 3.12}, "bottom": {"ionisation_energy": 6.26, "electron_affinity": 3.13}, "gap": 3.13}}}, "r²SCAN+rVV10_structure": {"about": "Coordinations are Hoppe's effective ones, with their weighted bond lengths. An anion's charge is Bader's, with its hydrogens'. A face's anions are those down to 1.2 Å under its outer layer of cations.", "space_group_within_0.05_A": "C2/m", "its_cut_leaves_two_like_faces": false, "the_crystal": {"coordination": 4.0, "bond_A": 1.969, "bader_charge_e": 1.27, "anions": ["8 O on 4 cations at 1.97 Å, -1.27 e"]}, "layers_of_cations_from_the_top": {"coordination": [3.3, 3.3], "bond_A": [1.899, 1.899], "bader_charge_e": [1.26, 1.26]}, "spacings_between_them_A": [2.392], "their_changes_from_the_crystal's_percent": [-8.0], "each_face's_anions_and_any_foreign_ones_inside": {"top": ["1 O on 3 cations at 1.87 Å, -1.24 e", "3 O on 4 cations at 1.98 Å, -1.27 e"], "bottom": ["1 O on 3 cations at 1.87 Å, -1.24 e", "3 O on 4 cations at 1.98 Å, -1.27 e"]}, "cell_A": [[6.461, 0.0, 0.0], [3.231, 5.596, 0.0], [0.0, 0.0, 17.3]], "fractional_positions": {"O": "0.6367 0.7070 0.5952; 0.1395 0.7018 0.5696; 0.6447 0.2048 0.5645; 0.1303 0.2051 0.5642; 0.8024 0.8612 0.4361; 0.3164 0.8614 0.4360; 0.3080 0.3643 0.4308; 0.8104 0.3592 0.4048", "Zn": "0.8003 0.3792 0.5825; 0.8021 0.8642 0.5658; 0.3142 0.8646 0.5657; 0.3069 0.3663 0.5633; 0.1402 0.6998 0.4371; 0.1327 0.2020 0.4346; 0.6455 0.2018 0.4346; 0.6465 0.6870 0.4179"}}, "notes_on_the_results": {"doubts": ["This film has left the phase that it was cut from, so its values are those of what it became, and its energy for each area isn't that phase's surface energy. ", "It left that phase in PET-MAD's search, and r²SCAN+rVV10 has no result from a start that had it, so the phase may yet survive in DFT.", "The bare film leaves this phase, so the energy of the change from it includes that, and is only rough. "]}, "run_times": ["a crystal's r²SCAN+rVV10 relaxation in VASP, with steps from PET-MAD, 4 runs (2 to 4 atoms): 198 to 322 s each on 8 vCPUs (AMD EPYC).", "a search of the faces with the learned potential PET-MAD, 5 runs (4 to 16 atoms): 51 to 161 s each on 16 vCPUs (AMD EPYC, Intel Xeon).", "a film's r²SCAN+rVV10 relaxation in VASP, with steps from PET-MAD (16 atoms): 956 s on 16 vCPUs (AMD EPYC).", "relaxations with the learned potential PET-MAD, 2 runs (16 atoms): 30 to 34 s each on 8 vCPUs (Intel Xeon).", "a film's single points in VASP, in r²SCAN+rVV10, r²SCAN, PBEsol and the LDA, with Bader's charges by critic2 (16 atoms): 361 s on 16 vCPUs (AMD EPYC).", "a film's one-shot HSE06 single point in VASP, after one in r²SCAN+rVV10 (16 atoms): 219 s on 16 vCPUs (AMD EPYC).", "a film's HSE06 single point in VASP, after one in r²SCAN+rVV10 (16 atoms): 798 s on 16 vCPUs (AMD EPYC).", "a crystal's single points in VASP, in r²SCAN+rVV10, r²SCAN, PBEsol and the LDA, with Bader's charges by critic2 (16 atoms): 358 s on 16 vCPUs (Intel Xeon).", "a crystal's one-shot HSE06 single point in VASP, after one in r²SCAN+rVV10 (16 atoms): 521 s on 16 vCPUs (AMD EPYC).", "a crystal's HSE06 single point in VASP, after one in r²SCAN+rVV10, 3 runs (4 to 16 atoms): 1,230 to 3,818 s each on 32 vCPUs (AMD EPYC, Intel Xeon).", "a crystal's single points in VASP, in r²SCAN+rVV10, r²SCAN, PBEsol and the LDA, with Bader's charges by critic2, 2 runs (4 atoms): 164 to 258 s each on 8 vCPUs (AMD EPYC).", "a crystal's one-shot HSE06 single point in VASP, after one in r²SCAN+rVV10, 2 runs (4 atoms): 316 to 370 s each on 8 vCPUs (AMD EPYC).", "a film's r²SCAN+rVV10 relaxation in VASP, with steps from PET-MAD, 2 runs (4 atoms): 160 to 1,418 s each on 8 vCPUs (Intel Xeon).", "a film's single points in VASP, in r²SCAN+rVV10, r²SCAN, PBEsol and the LDA, with Bader's charges by critic2 (4 atoms): 322 s on 8 vCPUs (Intel Xeon).", "a film's one-shot HSE06 single point in VASP, after one in r²SCAN+rVV10 (4 atoms): 219 s on 8 vCPUs (Intel Xeon).", "a film's HSE06 single point in VASP, after one in r²SCAN+rVV10 (4 atoms): 513 s on 8 vCPUs (Intel Xeon).", "a crystal's r²SCAN+rVV10 relaxation in VASP, with steps from PET-MAD (8 atoms): 727 s on 16 vCPUs (AMD EPYC)."]}